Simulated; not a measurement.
{"formula": "Ga4Al", "space_group": "P4/mmm", "property": "plasma frequency and Fermi velocity", "method": {"name": "r²SCAN", "program": "The DFT code and BoltzTraP2 26.3.1", "known_error": "In our tests on 28 metals, its plasma frequencies missed the measured ones by 13% in the median and were mostly too high, most of all in the magnets Fe and FeSn, at 1.7 and 2.6 times the measured."}, "notes": ["BoltzTraP2 interpolated the bands from 3456 irreducible k-points. The sums over the Fermi surface are at 300 K, without spin–orbit coupling. The plasma frequency is Drude's, unscreened. All electrons are taken to have one mean free path λ, which isn't calculated. Correlations that make electrons heavier are left out."], "structure": {"cell": {"a": 5.93, "c": 2.719}, "sites": [["Ga", "4j", 0.2805, 0.2805, 0], ["Al", "1b", 0, 0, 0.5]], "relaxed_in": "r²SCAN", "starting_structure": "a calculated one from the Alexandria database"}, "values": {"plasma_frequency_eV": 8.64, "rms_fermi_velocity_1e5_m_per_s": 12.0, "resistivity_times_mean_free_path_1e-16_ohm_m2": 8.31, "lowest_plasma_frequency_eV": 8.22, "highest_plasma_frequency_eV": 9.43, "resistivity_times_mean_free_path_along_best_axis_1e-16_ohm_m2": 7.23, "resistivity_times_mean_free_path_along_worst_axis_1e-16_ohm_m2": 8.98}, "ground_state": {"method": "r²SCAN", "program": "dft", "energy_above_hull_meV_per_atom": 94, "magnetic_order": "none"}, "notes_on_the_results": {"notes": ["The plasma frequency is 8.22 eV in the ab plane and 9.43 along c, with a root mean square of 8.64. On their own k-mesh, these sums have 0.38 states per eV and atom at the Fermi level.", "The resistivity times λ is 8.98 × 10⁻¹⁶ Ω m² in the ab plane and 7.23 along c, with a harmonic mean of 8.31.", "The remaining notes are on the crystal's structure and ground state.", "The crystal's relaxation began in space group P4/mcc with 10 atoms in the primitive cell, and ended within 0.03 Å of the higher symmetry of space group P4/mmm."]}, "run_times": {"this_property": ["r²SCAN single point with band energies, 6 runs (5 atoms, 448 k-points): from 9 s (bands at 96 k-points) to 25 s (bands at 320 k-points) on 4 vCPUs, summing to 86 s.", "r²SCAN single point with band energies, 4 runs (5 atoms, 448 k-points): from 6 s (bands at 504 k-points) to 13 s (bands at 1,728 k-points) on 16 vCPUs (AMD EPYC), summing to 40 s.", "BoltzTraP2, band interpolation and Boltzmann transport, 4 runs (5 atoms, 6 bands): from 10 s (96 irreducible k-points) to 21 s (1,326 irreducible k-points) on 4 vCPUs, summing to 53 s.", "BoltzTraP2, band interpolation and Boltzmann transport (5 atoms, 6 bands, 3,456 irreducible k-points): 1.8 min on 32 vCPUs (AMD EPYC).", "Together these used 76 vCPU-minutes."]}}